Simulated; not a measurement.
{"formula": "BaCe2NpN5", "space_group": "Immm", "property": "electric field gradients and quadrupole couplings", "method": {"name": "r²SCAN", "program": "dft", "known_error": "In our tests on 74 crystals, none a known magnet or with a U, 83 quadrupole couplings lay typically 10% from the measured ones, but small ones can be far off, and in four salts with nearly degenerate d orbitals Fe's Mössbauer splittings were mostly 1.6 to 3 times too large."}, "notes": ["The gradients are for atoms at rest. Vzz is the tensor's principal value of largest size. A coupling is the size of eQVzz/h, for the isotope's tabulated quadrupole moment Q (Stone, IAEA, INDC(NDS)-0833, 2021). A site's number counts its element's sites in the structure's order.", "Spin–orbit coupling is left out, which can move the gradients at and beside Ce and Np. In our tests it moved some heavy elements' by next to nothing, and Bi's in Bi₂Se₃ by over half.", "The gradients are those of the magnetic state, whose order, uneven filling of the orbitals or slight distortion can give a site a gradient or an asymmetry that the structure's symmetry forbids. Where it makes a site's atoms differ, the largest is given. An NQR line leaves out the hyperfine field of that order, which would split it.", "The remaining notes are on the crystal's structure and ground state.", "r²SCAN leaves the 4f electron of trivalent Ce at the Fermi level, which can make an insulator a metal. A partly filled 4f shell has several states in r²SCAN, and a calculation can end in one that is up to 0.1 eV per atom above the lowest.", "A partly filled 5f shell has several states in r²SCAN, and a calculation can end in one that is up to 0.1 eV per atom above the lowest, with another gap and another ranking of the magnetic orders.", "The ground state's moments on neptunium are the spins alone, without the orbital moments that spin–orbit coupling brings. The real moments on neptunium, and their order, may be quite different, or they may vanish.", "r²SCAN puts the filled 5f levels of neptunium too high and the empty ones too low, so the real gap may be much wider than r²SCAN's.", "r²SCAN can choose the wrong magnetic order, or give one to a crystal that really has none."], "structure": {"cell": {"a": 4.143, "b": 6.168, "c": 11.783}, "sites": [["Ba", "2a", 0, 0, 0], ["Ce", "4j", 0.5, 0, 0.2779], ["Np", "2c", 0.5, 0.5, 0], ["N", "2d", 0.5, 0, 0.5], ["N", "8l", 0, 0.2327, 0.3573]], "relaxed_in": "r²SCAN", "starting_structure": "a calculated one from the Alexandria database"}, "values": {"sites": {"Ba": {"Vzz_1e21_V_per_m2": 12.6, "asymmetry": 0.28, "isotope": "137Ba", "quadrupole_coupling_size_MHz": 71.9, "highest_NQR_line_MHz": 36.4}, "Ce": {"Vzz_1e21_V_per_m2": null}, "Np": {"Vzz_1e21_V_per_m2": null}, "N1": {"Vzz_1e21_V_per_m2": 0.81, "asymmetry": 0.76, "Vzz_axis": "along b", "isotope": "14N", "quadrupole_coupling_size_MHz": 0.4, "highest_NQR_line_MHz": 0.375}, "N2": {"Vzz_1e21_V_per_m2": -2.04, "asymmetry": 0.19, "Vzz_axis": "along its bonds to Ce and Np", "isotope": "14N", "quadrupole_coupling_size_MHz": 1.01, "highest_NQR_line_MHz": 0.804}}}, "ground_state": {"method": "r²SCAN", "program": "dft", "energy_above_hull_meV_per_atom": 7, "magnetic_order": "antiferromagnetic"}, "notes_on_the_results": {"notes": ["In 10²¹ V/m², Vzz comes out as +12.4 (asymmetry 0.49) at Ce and −45.6 (asymmetry 0.56) at Np. That isn't given as a value, since the f shell may be partly filled, and this calculation can't be relied on for which of its orbitals are filled.", "By Löwdin's projections, N1's p orbital along the axis of Vzz holds 1.34 electrons, and the two across it 1.28 each on average; N2's p orbital along the axis of Vzz holds 1.32 electrons, and the two across it 1.35 each on average. These counts move charge from anions to cations, so they compare only between sites with like neighbours, and to about 0.03 electron. In our tests an imbalance of under 0.2 electron followed the gradient poorly."]}, "run_times": {"this_property": ["r²SCAN single point with electric field gradients (18 atoms, 324 k-points, spin-polarised): 1.7 min on 16 vCPUs (Intel Xeon).", "r²SCAN single point (18 atoms, 324 k-points, spin-polarised): 2.7 min on 16 vCPUs (Intel Xeon).", "Together these used 70 vCPU-minutes."]}}